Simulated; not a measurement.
{"formula": "K3Y3ThTe8", "space_group": "R-3m", "property": "Bader charges", "method": {"name": "r²SCAN+rVV10, with Bader's analysis of the density", "program": "our DFT code", "known_error": "In our tests on over 100 crystals, our DFT code's and VASP's mean charges of an element differed by 0.01 e in the median, and by about 0.3 e at most, in perchlorates, where our DFT code's match a calculation with all the electrons."}, "notes": ["Sites are numbered by element in the order of the structure's list, and are given only where an element's atoms differ by 0.05 e or more.", "A Bader charge is not an oxidation state: in a salt it's usually smaller, and in an alloy it also counts how the atoms share the space.", "Our own script averages the atoms' charges, and gives any maximum of the density on a bond between two like atoms of a non-metal or metalloid to those atoms.", "The values leave out spin–orbit coupling.", "The remaining notes are on the crystal's structure and ground state.", "The gap in r²SCAN+rVV10 is typically 20 to 30% too narrow, by our tests.", "With spin–orbit coupling a gap in r²SCAN+rVV10 is usually too narrow, so it needn't be nearer the real one than the gap without."], "values": {"mean_charges_e": {"K": 0.8, "Y": 1.88, "Th": 2.07, "Te": -1.26}, "charges_of_unlike_sites_e": {"Te1": -1.34, "Te2": -1.24}, "mean_basin_volumes_Å3": {"K": 22.6, "Y": 16.5, "Th": 23.9, "Te": 51.5}}, "structure": {"cell": {"a": 8.898, "c": 24.503}, "sites": [["K", "9d", 0.5, 0, 0.5], ["Y", "9e", 0.5, 0, 0], ["Th", "3a", 0, 0, 0], ["Te", "6c", 0, 0, 0.2629], ["Te", "18h", 0.1636, 0.8364, 0.5953]], "relaxed_in": "r²SCAN+rVV10", "starting_structure": "a calculated one from the Alexandria database"}, "ground_state": {"method": "r²SCAN+rVV10", "program": "our DFT code", "energy_above_hull_meV_per_atom": 14, "magnetic_order": "none"}, "run_times": {"this_property": ["Our DFT code, r²SCAN+rVV10 single point with Bader charges (15 atoms, 108 k-points): 19 s on 16 vCPUs (Intel Xeon)."]}}